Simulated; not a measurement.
{"formula": "Y2ScGa2", "space_group": "C2/m", "property": "a calculation that gave no result", "of": {"calculation": "magnetocrystalline anisotropy", "settings": {"functional": "r2SCAN", "self-consistent": false}}, "method": {"name": "magnetocrystalline anisotropy, for the crystal as relaxed in r²SCAN", "program": "dft"}, "caution": "The crystal's structure or ground state is in some doubt; see the notes after the results.", "structure": {"cell": {"a": 11.952, "b": 4.29, "c": 10.755, "beta": 118.75}, "sites": [["Y", "4i", 0.0181, 0, 0.1847], ["Y", "4i", 0.1851, 0, 0.5999], ["Sc", "4i", 0.2834, 0, 0.1322], ["Ga", "4i", 0.3758, 0, 0.9341], ["Ga", "4i", 0.4809, 0, 0.6097]], "relaxed_in": "r²SCAN", "starting_structure": "a calculated one from the Alexandria database"}, "ground_state": {"method": "r²SCAN", "program": "dft", "energy_above_hull_meV_per_atom": 58, "magnetic_order": "ferromagnetic", "kind_of_order_is_decided_in_this_method": false}, "notes_on_the_results": {"notes": ["The anisotropy is not settled, since the spins' response to spin–orbit coupling could not be solved.", "The remaining notes are on the crystal's structure and ground state.", "Another structure of this formula, one from OQMD in space group P4/mbm, lies 47 meV per atom below the crystal.", "The magnetic order is undecided, since a rougher run with opposed spins, which are slight within the atomic spheres, ended near or below parallel spins and wasn't followed up. DFT often gives a metal weak moments that the real one lacks, so this one's may not be real."]}, "run_times": {"this_calculation": ["r²SCAN single point with force-theorem magnetic anisotropy, stopped by an error (10 atoms, 225 k-points, spin-polarised): 80 s on 16 vCPUs (Intel Xeon)."]}}